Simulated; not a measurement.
{"formula": "ZrNiAl2", "space_group": "R-3m", "property": "relaxed structure and formation energy", "method": {"name": "r²SCAN", "program": "dft", "known_error": "On magnetic metals in our tests, it missed measured formation enthalpies by 0.08 eV per atom and volumes by 2% on average. Its competing phases and elements may have used any of our builds. Put on one zero, their energies agreed within 0.13 meV per atom in nine of ten, but about one magnetic run in fifty ended in another state."}, "notes": ["A learned potential took the relaxation's first steps, and DFT finished it. No distortion of lower symmetry was looked for, except any that an order of spins or orbitals brings, so the crystal may be unstable against one.", "The hull is built from a list of measured and predicted phases of these elements, in the same method. Most of those were relaxed by a learned potential and then loosely by DFT, which in a few left the potential's cell as it was.", "In our tests the cohesive energies of 22 transition metals missed by 0.4 eV per atom on average, and a compound carries its elements' errors in proportion.", "The states at the Fermi level are averaged over about 0.1 eV.", "A label such as Zr1 counts that element's sites, in the structure's order.", "The formation energy is relative to ω-Zr (lower in r²SCAN than its usual form), ferromagnetic fcc Ni and fcc Al."], "caution": "Some of these results are doubtful; see the notes after them.", "values": {"formation_energy_eV_per_atom": -0.635, "energy_above_hull_meV_per_atom": 41, "cohesive_energy_eV_per_atom": 5.02, "band_gap_eV": 0.0, "states_at_fermi_level_per_eV_per_atom": 0.46, "unenhanced_sommerfeld_coefficient_mJ_per_K2_per_mol_of_atoms": 1.1, "density_g_per_cm3": 5.45, "volume_Å3_per_atom": 15.54, "magnetic_order": "ferromagnetic", "kind_of_order_is_decided_in_this_method": false, "net_moment_μB_per_formula_unit": 0.45, "dimensions_of_bonding": 3, "is_polar": false, "nearest_neighbours_Å": {"Ni–Al": 2.43, "Zr–Al": 2.97, "Zr–Ni": 3.01}, "neighbours": {"Zr1": "6 Ni at 3.01 Å, 12 Al at 3.25 Å and 2 Zr at 3.43 Å", "Zr2": "9 Al (3 at 2.97 and 6 at 3.00 Å), 3 Ni at 3.06 Å and 4 Zr (3 at 3.20 and 1 at 3.43 Å)", "Ni1": "6 Al at 2.53 Å and 6 Zr at 3.06 Å [icosahedron]", "Ni2": "6 Al (3 at 2.43 and 3 at 2.48 Å), 3 Zr at 3.01 Å and 3 Ni at 3.01 Å", "Al": "3 Ni (1 at 2.43, 1 at 2.48 and 1 at 2.53 Å), 4 Al (2 at 2.59 and 2 at 2.62 Å) and 5 Zr (1 at 2.97, 2 at 3.00 and 2 at 3.25 Å) [icosahedron]"}, "lowest_mixture_of_other_formulas": [{"formula": "Zr6Ni7Al16", "space_group": "Fm-3m", "share_of_atoms": 0.659, "formation_energy_eV_per_atom": -0.683, "structure_is_from": "the Materials Project"}, {"formula": "ZrNiAl", "space_group": "P-62m", "share_of_atoms": 0.273, "formation_energy_eV_per_atom": -0.677, "structure_is_from": "the Materials Project"}, {"formula": "ZrAl2", "space_group": "P6_3/mmc", "share_of_atoms": 0.068, "formation_energy_eV_per_atom": -0.607, "structure_is_from": "the Materials Project"}], "energy_above_that_mixture_meV_per_atom": 41}, "structure": {"cell": {"a": 5.21, "c": 23.804}, "sites": [["Zr", "3a", 0, 0, 0], ["Zr", "6c", 0, 0, 0.144], ["Ni", "3b", 0, 0, 0.5], ["Ni", "6c", 0, 0, 0.3348], ["Al", "18h", 0.1659, 0.8341, 0.2519]], "relaxed_in": "r²SCAN", "before_relaxation": {"source": "a calculated one from the Alexandria database", "space_group": "R-3m", "cell": {"a": 5.253, "c": 23.814}, "sites": [["Zr", "3a", 0, 0, 0], ["Zr", "6c", 0, 0, 0.1429], ["Ni", "3b", 0, 0, 0.5], ["Ni", "6c", 0, 0, 0.3347], ["Al", "18h", 0.1656, 0.8344, 0.2511]]}}, "notes_on_the_results": {"notes": ["Another structure of this formula, one from Alexandria in space group Cmcm, lies 35 meV per atom below the crystal. That structure has a formation energy of −0.670 eV per atom and 15.6 Å³ per atom, and is listed with 8 atoms in its primitive cell. On its own mesh of k-points, that structure's gap is zero in r²SCAN.", "The magnetic order is undecided, since the lowest states are too close to rank with confidence. DFT often gives a metal weak moments that the real one lacks, so this one's may not be real."]}, "run_times": {"relaxation_and_ground_state": ["The learned potential PET-OMat, first guess at the structure, which DFT may not use (12 atoms): 9 s on 4 vCPUs (AMD EPYC).", "r²SCAN single point, 6 runs (12 atoms): from 11 s (196 k-points, light settings) to 28 s (196 k-points, spin-polarised, light settings) on 4 vCPUs (Intel Xeon), summing to 1.9 min.", "r²SCAN single point, 5 runs (spin-polarised): from 12 s (24 atoms, 98 k-points, light settings) to 39 s (24 atoms, 392 k-points) on 16 vCPUs (Intel Xeon), summing to 1.7 min.", "r²SCAN relaxation (12 atoms, 196 k-points, spin-polarised, 6 steps): 17 s on 16 vCPUs (Intel Xeon).", "r²SCAN single point, 5 runs (24 atoms, 100 k-points, spin-polarised, light settings): 37 to 69 s each on 16 vCPUs, summing to 4.0 min.", "r²SCAN single point with band energies (12 atoms, 784 k-points, bands at 150 k-points, spin-polarised): 29 s on 16 vCPUs (Intel Xeon).", "Together these used 1.9 vCPU-hours."]}}